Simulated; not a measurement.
{"formula": "Sc4Rh2Ir", "space_group": "R-3m", "property": "relaxed structure and formation energy", "method": {"name": "r²SCAN", "program": "dft", "known_error": "On alloys and other crystals with few anions or none in our tests, it missed measured formation enthalpies by 0.05 eV per atom and volumes by 1.5% on average. Its competing phases and elements may have used any of our builds. Put on one zero, their energies agreed within 0.13 meV per atom in nine of ten, but about one magnetic run in fifty ended in another state."}, "notes": ["A learned potential took the relaxation's first steps, and DFT finished it. No distortion of lower symmetry was looked for, except any that an order of spins or orbitals brings, so the crystal may be unstable against one.", "The values with spin–orbit coupling rest on a further run, with no atom moved. All the others leave it out.", "The hull is built from a list of measured and predicted phases of these elements, in the same method. Most of those were relaxed by a learned potential and then loosely by DFT, which in a few left the potential's cell as it was.", "In our tests the cohesive energies of 22 transition metals missed by 0.4 eV per atom on average, and a compound carries its elements' errors in proportion.", "The states at the Fermi level are averaged over about 0.1 eV.", "A label such as Sc1 counts that element's sites, in the structure's order.", "The formation energy is relative to hcp Sc (ferromagnetic in r²SCAN, unlike the real metal; the moments lower that metal by about 40 meV per Sc atom), fcc Rh and fcc Ir.", "Our list of phases has no other structure of this formula, so none was compared."], "values": {"formation_energy_eV_per_atom": -0.905, "energy_above_hull_meV_per_atom": 78, "cohesive_energy_eV_per_atom": 5.78, "band_gap_eV": 0.0, "states_at_fermi_level_per_eV_per_atom": 0.64, "unenhanced_sommerfeld_coefficient_mJ_per_K2_per_mol_of_atoms": 1.52, "density_g_per_cm3": 7.36, "volume_Å3_per_atom": 18.63, "magnetic_order": "none", "formation_energy_with_spin_orbit_eV_per_atom": -0.898, "band_gap_with_spin_orbit_eV": 0.0, "states_at_fermi_level_with_spin_orbit_per_eV_per_atom": 0.58, "dimensions_of_bonding": 3, "is_polar": false, "nearest_neighbours_Å": {"Sc–Rh": 2.74, "Sc–Ir": 2.78}, "neighbours": {"Sc1": "4 Rh (1 at 2.78 and 3 at 2.79 Å), 1 Ir at 2.79 Å and 6 Sc (3 at 3.17 and 3 at 3.18 Å)", "Sc2": "4 Rh (3 at 2.74 and 1 at 2.78 Å), 3 Ir at 2.78 Å and 6 Sc (3 at 3.18 and 3 at 3.25 Å)", "Rh": "8 Sc (3 at 2.74, 2 at 2.78 and 3 at 2.79 Å) and 3 Ir at 3.17 Å", "Ir": "8 Sc (6 at 2.78 and 2 at 2.79 Å) and 6 Rh at 3.17 Å"}, "lowest_mixture_of_other_formulas": [{"formula": "ScRh", "space_group": "Pm-3m", "share_of_atoms": 0.449, "formation_energy_eV_per_atom": -1.075, "structure_is_from": "the Materials Project"}, {"formula": "Sc11Ir4", "space_group": "Fm-3m", "share_of_atoms": 0.306, "formation_energy_eV_per_atom": -0.746, "structure_is_from": "the Materials Project"}, {"formula": "Sc2RhIr", "space_group": "Fm-3m", "share_of_atoms": 0.245, "formation_energy_eV_per_atom": -1.112, "structure_is_from": "the Materials Project"}], "energy_above_that_mixture_meV_per_atom": 78}, "structure": {"cell": {"a": 4.515, "c": 22.156}, "sites": [["Sc", "6c", 0, 0, 0.126], ["Sc", "6c", 0, 0, 0.3771], ["Rh", "6c", 0, 0, 0.2516], ["Ir", "3a", 0, 0, 0]], "relaxed_in": "r²SCAN", "before_relaxation": {"source": "a calculated one from the Alexandria database", "space_group": "R-3m", "cell": {"a": 4.535, "c": 22.263}, "sites": [["Sc", "6c", 0, 0, 0.1261], ["Sc", "6c", 0, 0, 0.3773], ["Rh", "6c", 0, 0, 0.2513], ["Ir", "3a", 0, 0, 0]]}}, "notes_on_the_results": {"notes": ["No lower state came from starting with parallel or opposed spins."]}, "run_times": {"relaxation_and_ground_state": ["The learned potential PET-MAD, first guess at the structure, which DFT may not use (7 atoms): 15 s on 4 vCPUs (AMD EPYC).", "r²SCAN single point, 11 runs: from 7 s (7 atoms, 64 k-points, spin-polarised) to 23 s (14 atoms, 128 k-points, spin-polarised, light settings) on 4 vCPUs (AMD EPYC), summing to 2.5 min.", "r²SCAN relaxation (7 atoms, 256 k-points, 6 steps): 17 s on 4 vCPUs (AMD EPYC).", "r²SCAN single point with band energies (7 atoms, 392 k-points, bands at 180 k-points): 18 s on 4 vCPUs (AMD EPYC).", "r²SCAN single point with density of states (7 atoms, 196 k-points, 1,568-point k-mesh for the density of states): 13 s on 4 vCPUs (AMD EPYC).", "r²SCAN+SOC single point with density of states (7 atoms, 196 k-points, 1,568-point k-mesh for the density of states): 18 s on 16 vCPUs (AMD EPYC).", "Together these used 19 vCPU-minutes."]}}